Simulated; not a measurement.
{"property": "XPS core-level shifts at a defect", "host": "monoclinic HfO₂", "formula": "HfO2", "space_group": "P2_1/c", "defect": "a vacancy of O", "symbol": "v_O(+2)", "charge": 2, "series": ["Core-level shifts of the host's atoms around native defects in monoclinic HfO₂"], "method": "Every value is calculated by DFT, and not measured, in the plane-wave PAW program VASP 6.6.1. The cell has 144 sites, on a lattice from r²SCAN in our DFT code, with one mean-value k-point, a cutoff of 410 eV and the PAW files Hf_sv_GW and O. The start is the lowest state of this charge in an earlier search of many sites, shapes and spins, in r²SCAN and HSE06. Its relaxation is in the meta-GGA r²SCAN, as a closed shell. That state's bonds, charges and core levels are used to choose at most three atoms, within 5.5 Å of the defect. On that structure, r²SCAN, the screened hybrid HSE06 and the GGA PBEsol give each one's binding energy as the difference of two total energies (ΔSCF), without and with a whole core hole. Its electron leaves the cell, the valence electrons relax, and the atoms and the other core electrons are held. The hole has no spin, and there is no spin–orbit coupling. Such an energy holds a constant of the PAW file, so only its shift is given, from a reference in the same supercell. Our own code aligns each cell with the perfect one by its far atoms' core levels, and takes out the potential of a charged defect's images, as Kumagai and Oba's point charges (Phys. Rev. B 89, 195205) in the crystal's calculated static permittivity. Bader charges are from critic2, with the smooth valence density summed in the whole density's basins, so they can differ from all-electron ones. The warm-ups start from neutral atoms' density, which in a charged cell draws a harmless warning from VASP's mixer (BRMIX).", "definitions": "A positive shift is to a higher binding energy. It's that between two peaks of one sample, with one Fermi level, in the limit of few defects. A defect that moves the Fermi level also moves all the peaks together, which isn't counted. A charged defect's own potential is counted, with no screening by free carriers or by a nearby defect of the other sign. The initial-state part is from the Kohn–Sham core level in the ground state, and the screening part is the rest, which is negative where the electrons screen the hole better than at the reference. The final state is the one that an SCF with a closed shell reached, and there are no satellites, widths or intensities. Few atoms lie beside a dilute defect, so a shift doesn't show that its peak could be seen. A small v is a vacancy.", "lab_check": "This method missed its lab check, whose mark was a mean miss of 25%. On 36 shifts of a host's atom with one or two known bonds changed, r²SCAN's mean miss was 0.63 eV, or 56% of the measured shifts' mean size (59% in HSE06 and 52% in PBEsol). Of the 34 that were measured at 0.3 eV or more, it gave 33 the right sign and 1 almost no shift, but it gave the smaller shift of Si–H in silicon the wrong sign. All are lines of O, C, Si, Ge or As, so no metal's line was checked, and none was measured at a lone defect in a bulk crystal. They are of the same bond at a surface, at an interface or in a film, where its strain, screening and charge differ. Our shift was too large in 13 of the 14 where our defect was charged (mostly O–H), and too small in 15 of the 22 where it was neutral. On 6 shifts between two forms of a guest, mostly in heavily doped or implanted samples, r²SCAN's mean miss was 2.55 eV (89%), with every sign right. Most of that miss is from two shifts in SiO₂ between forms of opposite charge, which it made about 2.5 times too large.", "known_error": "In our tests in r²SCAN, a cell about twice as large moved 35 shifts at 16 charged defects by a mean 0.02 eV (1.5% of their mean size) and at most 0.08, and 12 shifts at 6 neutral ones by a mean 0.04 eV (6%) and at most 0.15, at a deep defect in silicon. A cutoff of 600 eV with harder PAW files for the light elements moved 20 shifts by a mean 0.01 eV (0.7%). Like atoms' core levels in the perfect cells differ by up to 0.04 eV, and mostly by under 0.01, so a shift of under 0.1 eV means little. Searching 61 defects again, with three times the random moves, found a lower state at 7 of their 183 stable charges (4%).", "notes": ["In our tests on a few gas molecules, this PAW file for Hf, with its frozen core, made Hf 4f shifts from the HfO₂ molecule's line about 0.3 eV (19%) larger than all-electron ΔSCF's in PySCF."], "lines": [{"line": "Hf 4f", "atom": "Hf3", "which": "the Hf whose bonds the defect changes most, or one of several such, which is on or near a site of its own, 2.3 Å from the nearest part of the defect", "neighbours_in_r²SCAN": "6 O at 2.02 to 2.19 Å", "Bader_charge_in_r²SCAN_e": 2.59, "against": "the line of Hf in the perfect crystal", "shift_eV": {"r²SCAN": 0.6, "HSE06": 0.64, "PBEsol": 0.6}, "agreement_between_methods": "The three methods agree on the sign. They span 0.04 eV, or 7% of their mean size.", "parts_in_r²SCAN_eV": {"initial_state": 0.6, "screening": 0.0}, "alignment_and_images_included_in_r²SCAN_eV": 0.33, "reference_sites_in_r²SCAN": [{"neighbours": "7 O at 2.04 to 2.25 Å", "Bader_charge_e": 2.65}]}, {"line": "O 1s", "atom": "O1", "which": "of the O at and around the defect, the one with the largest initial-state shift, which is on or near a site of its own, 2.1 Å from the nearest part of the defect", "neighbours_in_r²SCAN": "4 Hf at 2.08 to 2.40 Å", "Bader_charge_in_r²SCAN_e": -1.37, "against": "the line of O on the same kind of site in the perfect crystal", "shift_eV": {"r²SCAN": 0.88, "HSE06": 0.9, "PBEsol": 0.82}, "shift_from_the_mean_line_of_all_its_sites_eV": {"r²SCAN": 1.13, "HSE06": 1.16, "PBEsol": 1.06}, "agreement_between_methods": "The three methods agree on the sign. They span 0.08 eV, or 9% of their mean size.", "parts_in_r²SCAN_eV": {"initial_state": 0.94, "screening": -0.06}, "alignment_and_images_included_in_r²SCAN_eV": 0.33, "reference_sites_in_r²SCAN": [{"is_this_atom's": true, "share": 0.5, "neighbours": "4 Hf at 2.14 to 2.25 Å", "Bader_charge_e": -1.35, "shift_from_the_mean_eV": 0.24}, {"share": 0.5, "neighbours": "3 Hf at 2.04 to 2.14 Å", "Bader_charge_e": -1.29, "shift_from_the_mean_eV": -0.24}]}], "structure_in_r²SCAN": {"shape": "A 3-fold site of O is empty. The empty site of O is of kind 2 of 2, which has 3 Hf at 2.04 to 2.14 Å in the perfect crystal.", "largest_force_eV_per_Å": 0.03, "triplet_above_the_closed_shell_at_this_structure_and_k_point_eV": 4.03, "nearest_and_most_shifted_atoms": {"columns": "atom, x, y and z (Å from the defect's middle), Bader charge (e), and initial-state shift (eV; Hf 4f and O 1s) from its own site in the perfect crystal, or for one of the defect's own atoms from its reference", "rows": ["O1 1.946 0.435 0.795 -1.37 +0.94", "Hf2 1.298 1.680 -0.810 +2.61 +0.53", "Hf3 -1.943 -1.175 -0.312 +2.59 +0.60", "Hf4 0.770 -0.748 2.045 +2.62 +0.50", "O5 -0.957 -1.655 1.486 -1.31 +0.74", "O6 0.345 0.692 -2.396 -1.31 +0.64", "O7 -0.559 2.475 -0.889 -1.31 +0.57", "O8 -0.520 -2.436 -1.023 -1.30 +0.53", "O9 -0.424 0.828 2.553 -1.31 +0.43", "O10 1.777 -2.197 0.729 -1.35 +0.39", "O11 -2.386 0.350 -1.669 -1.35 +0.50", "O12 -2.781 0.436 0.914 -1.36 +0.41", "O13 2.780 0.420 -1.716 -1.35 +0.34", "Hf14 3.368 -1.085 -0.287 +2.65 +0.41", "O15 2.244 -2.109 -1.900 -1.35 +0.36", "O16 1.878 3.019 0.699 -1.35 +0.44", "O17 -3.338 -2.239 0.697 -1.32 +0.72", "O18 1.408 -2.146 3.364 -1.33 +0.61", "Hf19 2.948 1.969 2.344 +2.65 +0.59", "O20 2.264 3.068 -1.932 -1.33 +0.78"]}, "primitive_cell_Å": ["5.1136 0.0000 -0.0068", "0.0000 5.1816 0.0000", "-0.8647 0.0000 5.2237"], "supercell_matrix": [[-1, 2, -1], [1, 2, 1], [2, -1, -1]], "nearest_image_Å": 12.4}, "run_times": ["r²SCAN relaxation in VASP, with core levels and a triplet's single point (143 atoms): 1,079 s on 16 vCPUs (AMD EPYC).", "r²SCAN relaxation of the perfect cell in VASP, with core levels and Bader charges (144 atoms): 341 s on 16 vCPUs (AMD EPYC).", "r²SCAN single point in VASP, and its Bader charges in critic2, 2 runs (143 to 144 atoms): 243 to 274 s each on 16 vCPUs (AMD EPYC).", "r²SCAN single points without a core hole and with each, in VASP, from a semilocal warm-up, 3 runs (143 to 144 atoms): 481 to 891 s each on 16 vCPUs (AMD EPYC, Intel Xeon).", "HSE06 single point without a core hole, in VASP, from a semilocal warm-up, 2 runs (143 to 144 atoms): 1,096 to 2,278 s each on 16 vCPUs (AMD EPYC, Intel Xeon).", "HSE06 single point with a core hole, in VASP, from a semilocal warm-up, 5 runs (143 to 144 atoms): 1,254 to 2,283 s each on 16 vCPUs (AMD EPYC, Intel Xeon).", "PBEsol single points without a core hole and with each, in VASP, from a semilocal warm-up, 3 runs (143 to 144 atoms): 370 to 556 s each on 16 vCPUs (AMD EPYC).", "PBEsol single point without a core hole, in VASP, from a semilocal warm-up (144 atoms): 222 s on 16 vCPUs (AMD EPYC)."]}